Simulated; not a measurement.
{"material": "GaN with Sc on 41.7% of the cation sites, as a (0001) film at +2% biaxial strain", "series": ["GaN with n Sc on cation sites, in a cell of 48 formula units, as a film at +2% strain: the number n changes", "GaN with 20 Sc on cation sites, in a cell of 48 formula units, as a film: the strain changes"], "method": "Plane-wave PAW DFT in our DFT code, with static nuclei, in a neutral periodic cell of 48 formula units, Ga28Sc20N48. Structures were searched with the learned potential PET-MAD, which also proposed the steps, and relaxed on r²SCAN+rVV10's forces at the k-point (¼, ¼, ¼). Values in r²SCAN, PBEsol and LDA are each relaxed again in that functional, on its own lattice, and HSE06's are single points on the r²SCAN+rVV10 structures. Energies, gaps and charges are taken on four k-points that include Γ, after a search for lower electronic states, which also tries spin in the main method, and in the others if the gap is narrow. A gap is between the last filled and the first empty level there, a defect's included. The smooth cutoff is centred at 570 eV, or 510 eV in HSE06. The film is a bulk cell with no surfaces, whose plane is held at this strain from the same composition's stress-free wurtzite phase (positive is tensile). Its height is free. The cations are in one fixed quasi-random arrangement. Coordinations are Hoppe's effective ones, with their weighted bond lengths. The dopants' and vacancies' sites aren't searched again in the reversed state, so it can differ in energy. Uniform reversal is a climbing elastic band on which the columns of atoms along c are held in step. The atoms are otherwise free. A barrier is its top over the starting state. That top wasn't tested for a second unstable direction, so a lower way may lie beside it. The polarisation is half the charge that a reversal moves along c, by Berry phases. Those phases, and the images' and the reversed state's energies, are at (¼, ¼, ¼). The steepest slope is the field along c at which the band's own path would run downhill throughout. Nothing is relaxed in a field, so it only estimates the intrinsic coercive field. Real films switch by nuclei and moving walls, at lower fields. The free path holds no atoms, and its barrier depends on the cell's size. It was searched with PET-MAD, on which its way between the saddles rests. The other methods have only the saddle that is highest in the main one.", "known_errors": ["The checks against measurements give mean differences, for r²SCAN+rVV10 unless another method is named. Our marks were set beforehand. A value's is in brackets, and changes between compositions or stresses have to be within 50% of their size, with 80% going the right way.", "The polarisation, against the remanent one of AlScN, AlBN, AlYN, AlGdN, GaScN and ZnMgO films: 7% off on 15 values (mark 10%); the changes are 37% off; 6 of 6 go the right way. This met our marks.", "The steepest slope of a uniform reversal's energy against its polarisation, in stress-free cells, against alloy films' coercive fields: 4.0 times as large on 9 values (mark 50%). This missed our marks. In clamped AlScN it's 6 times. Films switch by nuclei and moving walls.", "That slope's relative changes, against those of coercive fields: the changes are 39% off; 12 of 14 go the right way. This met our marks.", "Barriers have no measured values. Other dopants weren't checked, nor the effects of vacancies.", "VASP's r²SCAN+rVV10 differs by 1% on 6 barriers (of 228 meV per formula unit on average).", "In undoped crystals, on 24 barriers (of 409 meV per formula unit on average), the differences from the RPA are 3% for r²SCAN+rVV10, 4% for r²SCAN, 8% for PBEsol, 4% for LDA and 2% for HSE06.", "The free path is searched twice, the second time harder, and the lower sound one is kept. ", "Our DFT code warns that the Berry phases' mesh is coarse, but 2×2×4 k-points changed 7 polarisations by 0.2% at most.", "Another quasi-random arrangement of the dopants changed 12 uniform barriers by 4% on average, and 19 meV per formula unit at most."], "starting_state": {"r²SCAN+rVV10": {"a_A": 3.4, "c_A": 5.036, "c_over_a": 1.481, "mean_u": 0.4028, "least_and_most_buckling_of_a_column_A": [0.36, 0.58], "volume_per_cation_site_A3": 25.2, "by_element": {"Ga": {"coordination": 4.0, "bond_A": 1.977, "bader_charge_e": 1.63}, "Sc": {"coordination": 4.0, "bond_A": 2.095, "bader_charge_e": 1.9}, "N": {"coordination": 3.9, "bond_A": 2.018, "bader_charge_e": -1.74}}, "mean_stress_in_the_plane_GPa": 4.5}, "gap_eV": {"r²SCAN+rVV10": 2.69, "HSE06": 3.47}}, "uniform_reversal": {"by the layered hexagonal structure": {"motion": "Each buckled layer flattens, and buckles the other way.", "barrier_meV_per_formula_unit": {"r²SCAN+rVV10": 157.0, "r²SCAN": 167.7, "PBEsol": 142.0, "LDA": 139.8, "HSE06": 168.1}, "polarisation_uC_per_cm2": {"r²SCAN+rVV10": 98.0, "r²SCAN": 99.5, "PBEsol": 98.2, "LDA": 98.1}, "steepest_slope_as_a_field_there_and_back_MV_per_cm": {"r²SCAN+rVV10": [14.9, 15.0], "r²SCAN": [15.4, 15.5], "PBEsol": [13.4, 13.5], "LDA": [13.8, 13.9]}, "reversed_state's_energy_meV_per_formula_unit": {"r²SCAN+rVV10": -1.5, "r²SCAN": -1.3, "PBEsol": -1.3, "LDA": -1.5}, "r²SCAN+rVV10": {"anions'_mean_travel_against_the_cations_A": 0.977, "effective_charge_of_an_anion_over_that_travel_e": -3.15, "images": {"charge_switched_uC_per_cm2": [0.0, 7.6, 18.1, 32.7, 51.6, 73.4, 97.8, 122.4, 144.3, 163.1, 177.8, 188.2, 196.0], "energy_meV_per_formula_unit": [0.0, 6.9, 27.5, 61.2, 103.1, 140.6, 156.6, 140.2, 102.3, 60.2, 26.4, 5.6, -1.5], "largest_force_left_eV_per_A": 0.03}}, "top": {"r²SCAN+rVV10": {"a_A": 3.4, "c_A": 4.65, "c_over_a": 1.368, "mean_u": 0.4997, "least_and_most_buckling_of_a_column_A": [0.0, 0.01], "volume_per_cation_site_A3": 23.27, "by_element": {"Ga": {"coordination": 3.5, "bond_A": 1.94, "bader_charge_e": 1.67}, "Sc": {"coordination": 4.4, "bond_A": 2.091, "bader_charge_e": 1.88}, "N": {"coordination": 3.8, "bond_A": 1.997, "bader_charge_e": -1.76}}, "mean_stress_in_the_plane_GPa": -10.3}, "gap_eV": {"r²SCAN+rVV10": 2.1, "HSE06": 2.9}}}}, "lowest_free_path_found": {"search": "PET-MAD relaxed 10 paths, towards 1 reversed state. The one that was kept, by its r²SCAN+rVV10 top, began as the route by the layered hexagonal structure, taken by single columns. It has 15 high summits in PET-MAD, of which r²SCAN+rVV10 refined 1.", "barrier_meV_per_formula_unit": {"r²SCAN+rVV10": 59.9, "r²SCAN": 58.9, "PBEsol": 56.0, "LDA": 56.7, "HSE06": 58.1}, "r²SCAN+rVV10": {"barrier_eV_per_cell": 2.88, "barrier_over_the_lowest_uniform_one": 0.38, "columns_at_the_top": {"under a fifth of the way": 8, "on their way": 1, "over four fifths of the way": 15}}, "top": {"r²SCAN+rVV10": {"a_A": 3.4, "c_A": 5.011, "c_over_a": 1.474, "mean_u": 0.5218, "least_and_most_buckling_of_a_column_A": [-0.56, 0.55], "volume_per_cation_site_A3": 25.08, "by_element": {"Ga": {"coordination": 3.9, "bond_A": 1.964, "bader_charge_e": 1.64}, "Sc": {"coordination": 4.1, "bond_A": 2.1, "bader_charge_e": 1.9}, "N": {"coordination": 3.9, "bond_A": 2.011, "bader_charge_e": -1.75}}, "mean_stress_in_the_plane_GPa": 1.7}, "gap_eV": {"r²SCAN+rVV10": 2.42, "HSE06": 3.19}}}, "changes": {"from": "GaN with Sc on 41.7% of the cation sites, as a (0001) film at 0% biaxial strain", "the barrier to uniform reversal by the layered hexagonal structure, in meV per formula unit": {"r²SCAN+rVV10": -100.7, "r²SCAN": -98.5, "PBEsol": -98.2, "LDA": -102.3, "HSE06": -100.3, "methods_agree_on_the_sign": "yes"}, "the barrier on the lowest free path found, in meV per formula unit": {"r²SCAN+rVV10": -14.9, "r²SCAN": -11.5, "PBEsol": -13.5, "LDA": -17.3, "HSE06": -9.8, "methods_agree_on_the_sign": "yes"}, "the polarisation that reverses by the layered hexagonal structure, in μC/cm²": {"r²SCAN+rVV10": -13.4, "r²SCAN": -12.4, "PBEsol": -13.5, "LDA": -14.8, "methods_agree_on_the_sign": "yes"}}, "r²SCAN+rVV10_structure_at_the_top_by_the_layered_hexagonal_structure": {"cell_A": [[10.199, 0.0, 0.0], [0.0, 11.776, 0.0], [0.0, 0.0, 9.301]], "fractional_positions": {"Ga": "0.9989 0.0089 0.9724; 0.1614 0.2455 0.9752; 0.9932 0.0020 0.4779; 0.1613 0.2497 0.4766; 0.9927 0.1703 0.7223; 0.1573 0.4156 0.7248; 0.0007 0.6717 0.2196; 0.1641 0.9198 0.2308; 0.9922 0.4993 0.4721; 0.9969 0.6669 0.7273; 0.1618 0.9223 0.7201; 0.3350 0.1655 0.2243; 0.4946 0.4105 0.2273; 0.5059 0.2480 0.4821; 0.5029 0.7454 0.9754; 0.5046 0.9183 0.2267; 0.5063 0.9173 0.7251; 0.8337 0.2511 0.9845; 0.6758 0.0008 0.4785; 0.8333 0.2505 0.4708; 0.6749 0.1648 0.7308; 0.8355 0.4160 0.7248; 0.6654 0.4991 0.9762; 0.8375 0.9114 0.2229; 0.6712 0.4974 0.4758; 0.8341 0.7488 0.4744; 0.6755 0.6684 0.7233; 0.8381 0.9178 0.7269", "Sc": "0.0023 0.1595 0.2299; 0.1618 0.4112 0.2274; 0.9955 0.4969 0.9728; 0.1625 0.7600 0.9737; 0.1553 0.7534 0.4767; 0.3334 0.9972 0.9751; 0.5030 0.2500 0.9753; 0.3358 0.0049 0.4751; 0.3287 0.1704 0.7261; 0.5110 0.4164 0.7232; 0.3319 0.4958 0.9738; 0.3343 0.6691 0.2268; 0.3307 0.4935 0.4780; 0.5093 0.7546 0.4795; 0.3340 0.6703 0.7261; 0.6731 0.9961 0.9729; 0.6676 0.1630 0.2302; 0.8268 0.4187 0.2282; 0.8336 0.7515 0.9716; 0.6668 0.6642 0.2261", "N": "0.9976 0.9897 0.2293; 0.1757 0.2392 0.2322; 0.9956 0.1662 0.4750; 0.1510 0.4132 0.4682; 0.9987 0.0062 0.7210; 0.1505 0.2551 0.7195; 0.9963 0.1703 0.9772; 0.1628 0.4045 0.9840; 0.9963 0.5122 0.2178; 0.1606 0.7570 0.2259; 0.9887 0.6599 0.4800; 0.1566 0.9268 0.4748; 0.9976 0.5008 0.7272; 0.1572 0.7576 0.7240; 0.0016 0.6664 0.9671; 0.1558 0.9299 0.9757; 0.3368 0.0003 0.2264; 0.4922 0.2497 0.2223; 0.3347 0.1790 0.4849; 0.5109 0.4104 0.4859; 0.3345 0.9926 0.7241; 0.5131 0.2424 0.7345; 0.3239 0.1695 0.9647; 0.5070 0.4202 0.9642; 0.3372 0.4946 0.2277; 0.5010 0.7595 0.2358; 0.3317 0.6680 0.4779; 0.5135 0.9274 0.4799; 0.3231 0.4937 0.7237; 0.5141 0.7521 0.7181; 0.3379 0.6707 0.9733; 0.5034 0.9042 0.9716; 0.6729 0.9889 0.2226; 0.8361 0.2500 0.2314; 0.6701 0.1652 0.4738; 0.8330 0.4139 0.4742; 0.6726 0.0012 0.7283; 0.8318 0.2524 0.7232; 0.6774 0.1673 0.9864; 0.8221 0.4119 0.9790; 0.6497 0.4926 0.2295; 0.8408 0.7519 0.2194; 0.6779 0.6603 0.4685; 0.8344 0.9135 0.4813; 0.6822 0.5078 0.7223; 0.8350 0.7529 0.7264; 0.6605 0.6602 0.9806; 0.8479 0.9215 0.9685"}}, "run_times": ["one route's r²SCAN+rVV10 relaxations and elastic bands in our DFT code, with starts and steps from PET-MAD (96 atoms): 476 s on 8 vCPUs (AMD EPYC).", "a search for paths with PET-MAD, and its r²SCAN+rVV10 saddles in our DFT code, 2 runs (96 atoms): 1,856 to 3,197 s each on 16 vCPUs (AMD EPYC).", "r²SCAN+rVV10 single points in our DFT code, with a search for lower electronic states and Bader charges (96 atoms): 1,097 s on 8 vCPUs (Intel Xeon).", "the phases, bands and saddle relaxed again in r²SCAN, in our DFT code, with steps from PET-MAD (96 atoms): 765 s on 8 vCPUs (AMD EPYC).", "r²SCAN single points in our DFT code, with a search for lower electronic states (96 atoms): 271 s on 8 vCPUs (AMD EPYC).", "the phases, bands and saddle relaxed again in PBEsol, in our DFT code, with steps from PET-MAD (96 atoms): 526 s on 8 vCPUs (Intel Xeon).", "PBEsol single points in our DFT code, with a search for lower electronic states (96 atoms): 69 s on 8 vCPUs (AMD EPYC).", "the phases, bands and saddle relaxed again in LDA, in our DFT code, with steps from PET-MAD (96 atoms): 553 s on 8 vCPUs (AMD EPYC).", "LDA single points in our DFT code, with a search for lower electronic states (96 atoms): 88 s on 8 vCPUs (Intel Xeon).", "HSE06 single points in our DFT code, with a search for lower electronic states (96 atoms): 718 s on 16 vCPUs (AMD EPYC).", "r²SCAN+rVV10 single points in our DFT code, with a search for lower electronic states and Berry phases (96 atoms): 429 s on 16 vCPUs (AMD EPYC).", "r²SCAN single points in our DFT code, with a search for lower electronic states and Berry phases (96 atoms): 828 s on 8 vCPUs (Intel Xeon).", "PBEsol single points in our DFT code, with a search for lower electronic states and Berry phases (96 atoms): 205 s on 8 vCPUs (AMD EPYC).", "LDA single points in our DFT code, with a search for lower electronic states and Berry phases (96 atoms): 208 s on 8 vCPUs (Intel Xeon)."]}